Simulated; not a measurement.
{"formula": "LiGdAuIn", "space_group": "F-43m", "property": "magnetic ground state among collinear orders", "method": {"name": "r²SCAN", "program": "dft", "known_error": "On compounds whose moments are Gd's in our tests, it told rightly whether a magnet has a net moment or is an antiferromagnet in 74 of 88, and gave a net moment to 14 of the 68 antiferromagnets. Its competing phases and elements may have used any of our builds. Put on one zero, their energies agreed within 0.13 meV per atom in nine of ten, but about one magnetic run in fifty ended in another state."}, "notes": ["The moments are spins alone, and a site's is that within a sphere whose radius is about 0.4 of its atom's shortest bond.", "The values with spin–orbit coupling rest on a further run, with no atom moved and the spins started along c. All the others leave it out.", "In an intermetallic compound, boride, carbide or silicide of a transition metal, the gap in r²SCAN can be too wide as well as too narrow."], "caution": "Some of these results are doubtful; see the notes after them.", "values": {"magnetic_order": "antiferromagnetic", "kind_of_order_is_decided_in_this_method": true, "net_moment_μB_per_formula_unit": 0.0, "site_moments_μB": {"Gd": [7.13, -7.13]}, "with_spin_orbit": {"sizes_of_spin_moments_μB": {"Gd": 7.1}}, "without_it_on_the_same_k_points": {"sizes_of_spin_moments_μB": {"Gd": 7.13}}, "list_of_orders": [{"order": "the ground state's order (spins opposed in 2/3 of the Gd–Gd pairs at 4.86 Å and 1/3 at 6.87 Å)", "energy_meV_per_magnetic_atom": -26}, {"order": "spins opposed in half of the Gd–Gd pairs at 4.86 Å and all at 6.87 Å", "energy_meV_per_magnetic_atom": -24}, {"order": "spins opposed in 2/3 of the Gd–Gd pairs at 4.86 Å and none at 6.87 Å", "energy_meV_per_magnetic_atom": -23}, {"order": "parallel spins", "energy_meV_per_magnetic_atom": 0}]}, "structure": {"cell": {"a": 6.872}, "sites": [["Li", "4a", 0, 0, 0], ["Gd", "4c", 0.25, 0.25, 0.25], ["Au", "4b", 0.5, 0.5, 0.5], ["In", "4d", 0.75, 0.75, 0.75]], "relaxed_in": "r²SCAN", "starting_structure": "a calculated one from the Open Quantum Materials Database"}, "ground_state": {"method": "r²SCAN", "program": "dft", "energy_above_hull_meV_per_atom": 0}, "notes_on_the_results": {"notes": ["By their coarse meshes of k-points, the list's energies can be several meV off.", "Spins are opposed in 2/3 of the Gd–Gd pairs at 4.86 Å and in 1/3 at 6.87 Å.", "This is the lowest state found from four collinear starts. The list's distances and energies, per Gd, are from rougher runs with fewer k-points, on the structure relaxed from parallel spins. With the full k-points, and relaxed only where that promised a gain, this state lies 27 meV per Gd below parallel spins. Relaxing this order promised next to no gain, so its structure is the one to which the parallel start relaxed."]}}